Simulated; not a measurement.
{"formula": "Pt8In2Sb", "space_group": "P4/mmm", "property": "Bader charges", "method": {"name": "r²SCAN, with Bader's analysis of the density", "program": "our DFT code", "known_error": "In our tests on over 100 crystals, our DFT code's and VASP's mean charges of an element differed by 0.01 e in the median, and by about 0.3 e at most, in perchlorates, where our DFT code's match a calculation with all the electrons."}, "notes": ["A Bader charge is not an oxidation state: in a salt it's usually smaller, and in an alloy it also counts how the atoms share the space.", "Our own script averages the atoms' charges, and gives any maximum of the density on a bond between two like atoms of a non-metal or metalloid to those atoms.", "Electrons between the atoms, as in an electride, count as an atom's unless the density has a maximum there.", "The values leave out spin–orbit coupling."], "values": {"mean_charges_e": {"Pt": -0.41, "In": 1.16, "Sb": 0.94}, "mean_basin_volumes_Å3": {"Pt": 18.2, "In": 12.8, "Sb": 16.4}}, "structure": {"cell": {"a": 4.021, "c": 11.586}, "sites": [["Pt", "2e", 0, 0.5, 0.5], ["Pt", "2g", 0, 0, 0.328], ["Pt", "4i", 0, 0.5, 0.1534], ["In", "2h", 0.5, 0.5, 0.3268], ["Sb", "1a", 0, 0, 0]], "relaxed_in": "r²SCAN", "starting_structure": "a calculated one, made by putting other elements into a structure from the Materials Project or the Crystallography Open Database and relaxing it with the learned potential PET-OMat"}, "ground_state": {"method": "r²SCAN", "program": "our DFT code", "energy_above_hull_meV_per_atom": 0, "magnetic_order": "none"}, "run_times": {"this_property": ["Our DFT code, r²SCAN single point with Bader charges (11 atoms, 432 k-points): 26 s on 4 vCPUs (AMD EPYC)."]}}